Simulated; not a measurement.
{"formula": "CuCoAlSe4", "space_group": "P4_122", "property": "orbital make-up of the electronic states", "method": {"name": "r²SCAN, with Löwdin's projections of the states", "program": "our DFT code", "known_error": "In our tests on 61 crystals, our DFT code and VASP agreed within 0.05 eV on a centre and 1 point on a share nine times in ten, but another choice of orbitals often changes a share by 10 to 60% of itself, and typically moves a centre by 0.1 eV, or by 0.3 for an early metal's d and 0.7 for a metal's p."}, "notes": ["Our DFT code projects the states on free atoms' orbitals, made orthogonal by Löwdin's method, and our own script averages over energy, so counts and shares are approximate.", "A shell's centre is the mean energy of the middle 80% of its filled states, over all its element's atoms, and its marks are the means around their 10% and 90% points. Its count includes its share of the bonds, so a formally empty shell has one too.", "Energies are from the Fermi level, and states are counted down to −12 eV, or −17 for Al 3p and Se 4p. A shell may have gaps between its marks, so its centre is a mean and needn't be a level. Weight in a distant band can pull a mark far out, and the centre too.", "Densities of states are of both spins, and are converged to about 5%, except beside narrow peaks and in dips. Those at the Fermi level are averaged over about 0.1 eV, so beside a steep edge they take in its tail.", "The rest of the states lies in shells that aren't named, such as most elements' outer s, or in no orbital, as between the atoms. Most metals' empty p shells aren't projected on, so their neighbours' counts and shares take in part of that weight.", "These states are calculated without spin–orbit coupling, which would split Se 4p."], "values": {"filled_shells": {"Cu 3d": {"electrons_per_atom": 9.6, "centre_eV": -2.3, "lower_mark_eV": -3.7, "upper_mark_eV": -1.0}, "Co 3d": {"electrons_per_atom": 7.7, "centre_eV": -1.49, "lower_mark_eV": -3.5, "upper_mark_eV": -0.4}, "Al 3p": {"electrons_per_atom": 1.8, "centre_eV": null, "lower_mark_eV": null, "upper_mark_eV": -1.5}, "Se 4p": {"electrons_per_atom": 4.5, "centre_eV": -3.16, "lower_mark_eV": -5.7, "upper_mark_eV": -0.7}}, "states_at_the_fermi_level_per_eV_per_atom": 0.56, "mean_states_per_eV_per_atom_in_ranges_from_the_fermi_level": {"−1.5 to 0 eV": 1.05, "−0.3 to 0 eV": 0.82, "0 to 0.3 eV": 0.39, "0 to 1.5 eV": 0.16}, "shares_at_the_fermi_level_percent": {"Se 4p": 60, "Co 3d": 19, "Cu 3d": 15, "Al 3p": 2, "the rest": 4}, "states_at_the_fermi_level_per_eV_per_atom_of_its_element": {"Cu 3d": 0.59, "Co 3d": 0.76, "Al 3p": 0.072, "Se 4p": 0.58}}, "structure": {"cell": {"a": 7.229, "c": 10.179}, "sites": [["Cu", "4c", 0.2419, 0.2419, 0.375], ["Co", "4a", 0, 0.2472, 0], ["Al", "4b", 0.5, 0.2517, 0], ["Se", "8d", 0.0186, 0.2384, 0.7658], ["Se", "8d", 0.2384, 0.4799, -0.0008]], "relaxed_in": "r²SCAN", "starting_structure": "a calculated one from the Open Quantum Materials Database"}, "ground_state": {"method": "r²SCAN", "program": "our DFT code", "energy_above_hull_meV_per_atom": 36, "magnetic_order": "none"}, "notes_on_the_results": {"notes": ["Part of Al 3p lies far down, among the s bands, which pull its lower mark down to −13.7 eV, and can pull its centre too, which comes out at −6.98 eV, so neither is given as a value.", "Within 1.5 eV of the Fermi level the density of states, per eV and atom and averaged over about 0.1 eV, is highest (1.36) at −1.00 eV. Unaveraged, it is under 0.002, as in a gap or a very light band, from about +0.58 to +1.23 eV.", "The remaining notes are on the crystal's structure and ground state.", "The ground state's Fermi level lies about 0.6 eV below a gap of about 0.7 eV, with 4 holes between them for every 28 atoms."]}, "run_times": {"this_property": ["Our DFT code, r²SCAN single point with density of states (28 atoms, 100 k-points, 567-point k-mesh for the density of states): 3.1 min on 16 vCPUs (Intel Xeon)."]}}